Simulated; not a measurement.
{"property": "cleavage", "host": "Cu3Ge", "host_structure": "D0a", "plane": "(0 1 0)", "series": ["The cleavage of D0a Cu3Ge", "The cleavage of D0a crystals on (0 1 0)"], "definition": "The work of separation is the energy to part the crystal at a cut, per unit area, and so is the sum of the two new faces' energies. The rigid one moves the two sides apart with no atom relaxed, and the traction is its slope with the opening. The cut is the one with the lowest relaxed work that was found in the plane's own cell, and the lowest work also counts any wider cell that was searched. Griffith's toughness is the stress intensity at which a sharp mode-I crack on this plane releases the lowest work, by anisotropic elasticity in plane strain. It is given as a range over the directions of the crack's front. It leaves out lattice trapping and plastic flow, so a ductile metal's real toughness is far higher. The z axis is the plane's normal, so a slab's upper face is (0 1 0).", "method": "r²SCAN in VASP 6.6.1 (a patched build), on 32 atoms that are 16.7 Å thick, in a cell of 4.53 × 5.24 Å, with about 12.5 Å of vacuum once they're apart. The learned potential PET-MAD ranked 6 cuts of the plane's own cell, and searched the lowest for other forms, in 42 relaxations from shakes and bursts of heat. It searched 3 doubled cells likewise, for reconstructions and stepped cuts, in 387 more. r²SCAN then relaxed the starts that are listed, and every value and structure here is DFT's. No atom was added or removed, and a reconstruction of a longer period would be missed. Proposed forms in which a layer peels off were left out, since in a metastable crystal they begin another phase. So were clean faces on which the search's heat or hard shakes had put an atom on another element's site, or sunk one metal below another, which takes diffusion. The slab's middle, with 8 of its atoms, was held as in the crystal. The rest was relaxed on 25 k-points, and the energy is on 64 k-points, with Methfessel–Paxton smearing of 0.2 eV and, where its faces differ, a dipole correction. A relaxation had that only if the slab has a gap and its two vacuum levels differ by over 1 eV. The closed cell has the same points in the plane, and its cut was opened by lengthening its third vector, with fewer points along that as it opens, which can move the curve's tail by up to 3% of the work. All values are from plane waves to 600 eV and the PAW datasets Cu_GW and Ge_d_GW. Stresses were corrected for the basis's Pulay stress. The clean cells were run without spin. PBEsol, RPBE and r²SCAN+rVV10 repeated the key energies, and the traction at r²SCAN's peak, as single points on its structures, strained to their own lattices, but for r²SCAN+rVV10, which is on r²SCAN's. The other functionals had the starting moments of r²SCAN's magnetic states, and tried no others. Bader's charges are from critic2. Neighbours are listed out to 3.12 Å, or to 1.22 times the nearest one's distance if that is more, and gaps are those on the k-mesh. There is no spin–orbit coupling, zero-point motion or temperature.", "known_errors": "The main method missed its check against published measurements, most of them taken from abstracts or at second hand: Griffith's toughness was off by 64% (1.3 MPa√m) at the median of 12 measured planes of metallic crystals, and too low in 9, as plastic flow adds to the real one, and the order was right in 60% of the pairs whose measurements differ by over 30%. The plane of lowest toughness was one that is seen to cleave most readily in 36 of 47 crystals. In a sample of planes, a finer k-mesh or a thicker slab moved the work by under 1%, but by 3% where a face reconstructs deeply. Single points in a second code, our DFT code, on the same structures gave most works within 2%, and all within about 4%. With dispersion a slab still attracts its images: twice the vacuum raised such functionals' works by up to 0.013 J/m², which is 3% of a layered crystal's. A harder search of the wider cells was then added wherever a wider form competes, except in metallic elements, but such a plane may have a still lower one. The traction is that of the cut of the lowest rigid work, and on the learned potential another cut's peak is over 10% lower in 4% of planes.", "rigid_work_of_separation_J_per_m2": {"r2SCAN": 2.3, "PBEsol": 2.47, "RPBE": 1.607, "r2SCAN+rVV10": 2.87}, "relaxed_work_of_separation_J_per_m2": {"r2SCAN": 2.23, "PBEsol": 2.41, "RPBE": 1.56, "r2SCAN+rVV10": 2.81}, "agreement_on_the_lowest_work": "The methods span 1.25 J/m², or 55% of their mean size.", "peak_traction_GPa": {"r2SCAN": 18.0, "PBEsol": 19.4, "RPBE": 14.2, "r2SCAN+rVV10": 19.7}, "agreement_on_the_traction": "The methods span 5.5 GPa, or 31% of their mean size.", "opening_at_the_peak_r2SCAN_ang": 0.49, "Griffith_toughness_r2SCAN_MPa_sqrt_m": [0.6, 0.61], "stiffness_along_the_normal_r2SCAN_GPa": 225, "cut": {"bonds_broken_in_the_cell": "4 Cu–Ge of 2.56 Å, 2 Cu–Cu of 2.56 Å, 4 Cu–Cu of 2.58 Å, 2 Cu–Ge of 2.59 Å", "outermost_atoms": "3 Cu + 1 Ge on both faces", "gap_between_its_atomic_planes_ang": 2.08, "bonds_broken_per_nm2": 50.6, "rigid_work_per_broken_bond_r2SCAN_eV": 0.28}, "perfect_crystal_r2SCAN": {"space_group": "Pmmn (59)", "conventional_cell_to_which_the_indices_refer": {"a_ang": 5.236, "b_ang": 4.165, "c_ang": 4.527}, "atoms": [{"element": "Cu", "neighbours_ang": "4 Cu at 2.583, 2 Ge at 2.589, 4 Cu at 2.611, 2 Ge at 2.619", "bader_charge_e": 0.03}, {"element": "Cu", "neighbours_ang": "2 Cu at 2.556, 2 Ge at 2.562, 1 Ge at 2.574, 2 Cu at 2.583, 2 Cu at 2.606, 1 Cu at 2.615, 1 Cu at 2.632, 1 Ge at 2.662", "bader_charge_e": 0.02}, {"element": "Ge", "neighbours_ang": "4 Cu at 2.562, 2 Cu at 2.574, 2 Cu at 2.589, 2 Cu at 2.619, 2 Cu at 2.662", "bader_charge_e": -0.07}]}, "rigid_opening_r2SCAN": {"columns": ["opening_ang", "energy_J_per_m2", "traction_GPa"], "rows": ["0 | 0.0 | 0.07", "0.15 | 0.096 | 11.3", "0.3 | 0.311 | 16.5", "0.45 | 0.573 | 17.8", "0.49 | 0.646 | 18.0", "0.6 | 0.842 | 17.5", "0.8 | 1.172 | 15.2", "1.05 | 1.506 | 11.1", "1.4 | 1.814 | 6.6", "1.9 | 2.051 | 3.31", "2.6 | 2.209 | 1.19", "3.6 | 2.28 | 0.35", "apart | 2.304 | –"]}, "starts_on_the_coarser_mesh_r2SCAN": [{"start": "the rigid cut", "work_J_per_m2": 2.23, "ended": "as the one given"}, {"start": "a shake of the best", "work_J_per_m2": 2.23}], "relaxed_slab_r2SCAN": {"work_function_eV": 4.81, "outermost_atoms_of_either_face": [{"element": "Ge", "depth_ang": 0.0, "moved_outwards_ang": 0.14, "moved_sideways_ang": 0.04, "neighbours_ang": "2 Cu at 2.602, 4 Cu at 2.621, 2 Cu at 2.671, 1 Cu at 2.683", "bader_charge_e": -0.12}, {"element": "Cu", "depth_ang": 0.15, "moved_outwards_ang": -0.01, "moved_sideways_ang": 0.01, "neighbours_ang": "1 Ge at 2.569, 2 Cu at 2.576, 2 Cu at 2.609, 2 Ge at 2.623, 2 Cu at 2.639", "bader_charge_e": 0.03}, {"element": "Cu", "depth_ang": 0.15, "moved_outwards_ang": -0.01, "moved_sideways_ang": 0.02, "neighbours_ang": "1 Ge at 2.546, 1 Cu at 2.551, 2 Cu at 2.583, 1 Ge at 2.602, 1 Cu at 2.609, 1 Ge at 2.619, 1 Cu at 2.639, 1 Cu at 2.654", "bader_charge_e": 0.03}, {"element": "Ge", "depth_ang": 2.2, "moved_outwards_ang": 0.03, "moved_sideways_ang": 0.0, "neighbours_ang": "2 Cu at 2.546, 1 Cu at 2.569, 2 Cu at 2.581, 3 Cu at 2.599, 2 Cu at 2.619, 2 Cu at 2.664", "bader_charge_e": -0.03}, {"element": "Cu", "depth_ang": 2.22, "moved_outwards_ang": 0.01, "moved_sideways_ang": 0.03, "neighbours_ang": "2 Cu at 2.554, 1 Ge at 2.561, 1 Cu at 2.562, 2 Cu at 2.574, 1 Cu at 2.590, 1 Ge at 2.597, 1 Cu at 2.627, 2 Ge at 2.667, 1 Cu at 2.679", "bader_charge_e": 0.02}], "structure": {"cell_ang": [[4.527, 0.0, 0.0], [0.0, 5.236, 0.0], [0.0, 0.0, 27.1]], "atoms_ang": ["Cu -1.506 2.618 6.259", "Cu -3.787 1.291 6.259", "Cu -3.787 3.945 6.259", "Ge -1.513 0.000 6.107", "Cu -2.987 0.000 8.349", "Cu -0.755 1.278 8.326", "Cu -0.755 3.958 8.326", "Ge -3.057 2.618 8.307", "Cu -1.520 2.618 10.407", "Cu -3.793 1.317 10.411", "Cu -3.793 3.920 10.411", "Ge -1.485 0.000 10.422", "Cu -3.009 0.000 12.497", "Cu -0.741 1.302 12.497", "Cu -0.741 3.934 12.497", "Ge -3.056 2.618 12.497", "Cu -1.518 2.618 14.580", "Cu -3.786 1.316 14.580", "Cu -3.786 3.920 14.580", "Ge -1.471 0.000 14.580", "Cu -3.007 0.000 16.670", "Cu -0.734 1.302 16.667", "Cu -0.734 3.935 16.667", "Ge -3.042 2.618 16.655", "Cu -1.540 2.618 18.728", "Cu -3.772 1.340 18.751", "Cu -3.772 3.897 18.751", "Ge -1.470 0.000 18.771", "Cu -3.021 0.000 20.818", "Cu -0.740 1.327 20.818", "Cu -0.740 3.910 20.818", "Ge -3.014 2.618 20.970"]}}, "run_times": ["r²SCAN relaxation of the crystal, in VASP (8 atoms): 715 s on 32 vCPUs (AMD EPYC).", "a search of cuts and their faces on the learned potential PET-MAD (32 atoms): 210 s on 16 vCPUs (AMD EPYC).", "r²SCAN relaxation of a slab, in VASP (32 atoms): 1,469 s on 32 vCPUs (AMD EPYC).", "r²SCAN relaxation of a slab, from a shake, in VASP (32 atoms): 1,149 s on 32 vCPUs (Intel Xeon).", "r²SCAN single point of the closed cell, in VASP (32 atoms): 840 s on 32 vCPUs (AMD EPYC).", "r²SCAN single point of a slab, in VASP, 2 runs (32 atoms): 839 s each on 32 vCPUs (AMD EPYC, Intel Xeon).", "r²SCAN single point of a partly opened cut, in VASP, 11 runs (32 atoms): 438 to 1,354 s each on 32 vCPUs (AMD EPYC, Intel Xeon).", "PBEsol relaxation of the crystal, in VASP (8 atoms): 198 s on 32 vCPUs (AMD EPYC).", "PBEsol single point of the closed cell, in VASP (32 atoms): 339 s on 32 vCPUs (Intel Xeon).", "PBEsol single point of a slab, in VASP, 2 runs (32 atoms): 616 to 645 s each on 32 vCPUs (AMD EPYC).", "PBEsol single point of a partly opened cut, in VASP (32 atoms): 992 s on 32 vCPUs (AMD EPYC).", "RPBE relaxation of the crystal, in VASP (8 atoms): 210 s on 32 vCPUs (AMD EPYC).", "RPBE single point of the closed cell, in VASP (32 atoms): 590 s on 32 vCPUs (AMD EPYC).", "RPBE single point of a slab, in VASP, 2 runs (32 atoms): 460 to 728 s each on 32 vCPUs (AMD EPYC, Intel Xeon).", "RPBE single point of a partly opened cut, in VASP (32 atoms): 660 s on 32 vCPUs (AMD EPYC).", "r²SCAN+rVV10 single point of the closed cell, in VASP (32 atoms): 1,046 s on 32 vCPUs (Intel Xeon).", "r²SCAN+rVV10 single point of a slab, in VASP, 2 runs (32 atoms): 880 to 1,280 s each on 32 vCPUs (AMD EPYC).", "r²SCAN+rVV10 single point of a partly opened cut, in VASP (32 atoms): 744 s on 32 vCPUs (Intel Xeon).", "a search of faces in a wider cell on the learned potential PET-MAD, 3 runs (64 atoms): 760 to 1,308 s each on 16 vCPUs (AMD EPYC, Intel Xeon).", "r²SCAN phonons and stiffness of the unstrained crystal, in VASP (32 atoms): 11,223 s on 32 vCPUs (AMD EPYC)."]}